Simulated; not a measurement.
{"material": "amorphous SiO₂/largely crystalline HfO₂ with an oxide layer of 50% Cs and 50% Nb", "family": "dipole layers between amorphous silica and largely crystalline hafnia", "design": {"dopant": "Cs", "codopant": "Nb", "share": 50}, "added_cations_1e14_per_cm2": {"Cs": 3.63, "Nb": 3.63}, "method": "Learned potentials made this structure. NEP89 quenched the two films, and PET-MAD relaxed them, and then, with every mass set to 25 u, melted the middle of the stack at 5000 K, held it at 3200 K for 4.5 ps, cooled it to 1400 K in 9 ps and then to 100 K, and relaxed it. r²SCAN at 500 eV (PAW, Γ point, dipole correction) then relaxed it for up to 12 steps, towards 0.12 eV/Å. Atoms tagged 0 stayed where the potentials put them, and those tagged 2 moved as one body. The undoped stacks' and crystalline oxides' values were calculated beforehand in the DFT code, with the same PAW files. A threshold shift is the vacuum step of a blank, which is the same stack with a layer of HfO₂, less this stack's.", "check_against_measurements": "This method missed its check: for six elements, differences between mean shifts were 0.32 V off, where 0.25 was allowed and predicting no change gives 0.44. That supports a large change's direction, and not its size. The other quantities are unchecked. No measured shift was compared for Cs. No measured shift was compared for Nb.", "limits": "There is no silicon channel, gate metal or fixed charge, and the layer was put at the interface by hand. The potentials have no explicit long-range electrostatics. PET-MAD's energies favour large dipoles more than r²SCAN's do, so it probably exaggerates differences between layers. The slab's free faces can set its gap. The melt's height is fixed by an assumed volume for each oxide, which the added thickness mostly repeats.", "note": "This is one small glass. Its step scatters from glass to glass by 0.6 to 1.2 V, depending on the layer, so only the mean of many is a prediction. A state's shares are as the DFT code divides it among the atoms, and another division would give other shares.", "zero_of_the_shifts": "The blank only adds HfO₂ to HfO₂, which should shift nothing, yet its vacuum step lies 0.26 ± 0.05 V from that of the stack with no layer, for an unknown cause. So the zero of these shifts is unsure by about that much, and those from the blank were mostly more negative than the measured ones.", "threshold_shift_of_all_cells_V": {"mean": -1.12, "standard_error": 0.103, "cells": 126, "mean_from_the_stack_with_no_layer": -0.86}, "r2SCAN": {"vacuum_step_hafnia_less_silica_eV": -2.089, "slab_gap_eV": 1.936, "highest_filled_state_shares": {"Si": 0.05, "O": 0.9, "Hf": 0.0, "Nb": 0.0, "Cs": 0.05}, "lowest_empty_state_shares": {"Si": 0.0, "O": 0.31, "Hf": 0.05, "Nb": 0.63, "Cs": 0.0}, "threshold_shift_V": 0.693, "largest_force_left_eV_per_angstrom": 0.068, "dopants": {"Cs": {"effective_coordination_number": 6.42, "oxygen_bond_angstrom": 3.137, "share_of_its_oxygens_on_Si": 0.35, "share_of_its_oxygens_on_Hf": 0.61}, "Nb": {"effective_coordination_number": 4.38, "oxygen_bond_angstrom": 1.91, "share_of_its_oxygens_on_Si": 0.06, "share_of_its_oxygens_on_Hf": 0.81}}, "Si_O_Si_bridges": 46, "oxygens_on_one_Si": 4, "O_O_bonds": 0}, "structure_from_the_learned_potentials": {"cell_angstrom": [10.5, 10.5, 30.0], "elements": "Si O O Si O O O O O O O O O O Si O O O O Si O Si O Si O O O Si O O Si O Si Si O O O O O Si O O Si Si Si Si Si O O O O O O Si Si O O O Si Si Si Si O O O O O O Si Si O O O O Hf O O Hf Hf O O Hf O O O O O Hf Hf O O Hf Hf O O Hf O O O O O Hf O O O Hf Hf Hf O O Hf O O O Hf O O O O O O O O Hf O Hf Hf Hf Hf O O O O O O O O Hf Hf Hf Hf O O O Nb O Cs Nb O Nb O O O O O Cs Cs O Cs Nb O O O O", "tags": "10011111001101001000000010101101100110010001010000011001001111001111100122122122222111111222112121112121222112121222112211221121211122121222111111111111111111111111", "positions_angstrom": [[5.47, 5.45, 9.911], [6.033, 1.217, 6.273], [3.886, 8.082, 8.589], [3.3, 4.356, 11.873], [9.326, 4.394, 11.588], [0.47, 9.186, 11.739], [10.253, 0.388, 9.804], [6.866, 4.604, 10.395], [4.447, 2.524, 8.0], [1.002, 2.716, 5.236], [3.353, 2.789, 12.326], [7.653, 2.258, 11.222], [8.086, 0.843, 7.959], [1.567, 7.849, 9.786], [3.244, 1.565, 8.529], [6.092, 9.52, 7.805], [1.655, 4.509, 11.607], [9.304, 9.105, 8.008], [6.905, 5.936, 6.002], [1.547, 9.244, 5.84], [5.449, 5.414, 8.252], [9.769, 4.477, 8.469], [0.288, 3.91, 7.369], [2.596, 6.413, 5.963], [6.425, 0.231, 12.3], [10.462, 9.365, 5.561], [7.886, 10.178, 10.209], [6.982, 0.121, 6.975], [3.781, 5.168, 13.145], [4.161, 4.599, 10.515], [2.14, 1.703, 5.851], [0.24, 6.643, 11.758], [3.476, 8.185, 13.571], [4.805, 9.402, 8.776], [7.857, 9.764, 5.907], [8.922, 3.348, 9.244], [2.598, 7.672, 12.28], [8.753, 5.523, 7.779], [1.642, 5.239, 5.365], [2.713, 1.562, 11.558], [5.622, 3.816, 6.1], [9.032, 7.354, 5.944], [8.516, 5.862, 6.215], [7.75, 0.684, 11.502], [4.952, 2.414, 6.449], [0.036, 0.204, 11.425], [9.152, 8.893, 6.372], [4.192, 6.049, 5.944], [2.104, 0.169, 5.299], [2.278, 7.878, 5.258], [9.487, 4.816, 5.354], [2.721, 1.898, 9.983], [1.169, 1.223, 11.924], [5.515, 5.344, 6.616], [2.284, 7.912, 8.34], [5.254, 9.591, 10.309], [2.138, 6.531, 7.518], [2.01, 1.713, 7.487], [8.938, 10.384, 8.965], [1.287, 7.848, 11.368], [0.249, 5.121, 11.147], [8.139, 3.677, 10.634], [3.814, 0.082, 8.367], [1.738, 9.137, 7.444], [0.175, 5.262, 9.55], [9.161, 0.437, 12.286], [5.571, 6.877, 10.508], [3.636, 0.299, 11.895], [5.03, 10.008, 11.833], [0.465, 4.179, 5.778], [3.65, 2.209, 5.502], [4.835, 8.876, 12.957], [7.225, 10.116, 24.697], [1.977, 3.105, 24.715], [7.222, 8.37, 20.582], [1.977, 10.11, 24.703], [4.42, 6.602, 24.764], [1.81, 8.464, 20.576], [5.849, 3.105, 23.223], [9.664, 3.109, 24.761], [7.224, 3.112, 24.691], [0.604, 10.11, 23.231], [9.666, 6.612, 24.755], [8.338, 3.381, 16.593], [0.742, 10.047, 16.998], [8.506, 10.027, 20.122], [3.723, 5.055, 19.47], [4.892, 3.344, 19.251], [7.488, 5.098, 20.67], [1.977, 6.612, 24.713], [4.42, 3.1, 24.759], [0.606, 3.111, 23.24], [2.053, 4.68, 20.594], [5.654, 1.178, 19.186], [9.99, 4.86, 22.945], [4.642, 9.723, 19.23], [2.013, 8.358, 22.751], [0.718, 10.115, 21.153], [5.991, 10.009, 21.121], [0.552, 1.143, 19.084], [7.261, 8.359, 22.746], [4.477, 5.27, 15.045], [9.988, 8.361, 22.939], [1.076, 6.564, 21.074], [2.016, 4.862, 22.758], [8.519, 8.36, 24.328], [3.269, 1.352, 24.336], [7.133, 1.238, 20.577], [0.821, 3.159, 21.11], [7.263, 4.868, 22.742], [1.869, 1.384, 20.655], [4.42, 10.102, 24.761], [6.216, 8.549, 18.919], [9.666, 10.11, 24.754], [8.516, 1.36, 24.325], [7.26, 1.361, 22.739], [4.453, 3.192, 15.102], [2.368, 7.862, 16.916], [9.988, 1.363, 22.941], [4.733, 1.353, 22.94], [3.366, 7.952, 19.429], [1.235, 5.463, 18.759], [4.738, 4.856, 22.948], [3.269, 8.352, 24.337], [6.244, 3.149, 21.028], [3.329, 6.302, 17.818], [8.516, 4.86, 24.328], [7.483, 1.819, 17.368], [5.851, 10.106, 23.229], [6.492, 4.853, 19.05], [8.642, 6.95, 20.344], [2.817, 5.191, 16.273], [2.013, 1.365, 22.751], [4.737, 8.354, 22.946], [6.535, 5.304, 15.144], [7.226, 6.611, 24.707], [3.57, 2.471, 17.914], [0.607, 6.611, 23.236], [5.855, 6.606, 23.234], [3.272, 4.853, 24.341], [7.067, 4.94, 16.986], [9.329, 4.68, 19.823], [3.283, 2.861, 20.556], [6.213, 6.63, 21.162], [9.968, 10.193, 18.736], [5.907, 3.21, 17.393], [0.811, 2.914, 16.698], [4.383, 1.849, 16.308], [3.915, 10.026, 17.425], [9.963, 6.222, 19.044], [0.212, 8.36, 19.124], [6.058, 0.91, 16.204], [3.116, 10.29, 20.435], [2.403, 9.105, 14.402], [4.102, 7.226, 14.666], [0.504, 6.497, 14.967], [7.75, 7.43, 11.802], [8.197, 2.098, 19.222], [6.672, 8.603, 15.734], [2.374, 9.63, 16.288], [5.143, 6.068, 17.094], [8.894, 6.157, 17.522], [2.898, 0.952, 15.577], [8.732, 0.109, 17.422]]}, "structure_after_r2SCAN": {"cell_angstrom": [10.5, 10.5, 30.0], "elements": "Si O O Si O O O O O O O O O O Si O O O O Si O Si O Si O O O Si O O Si O Si Si O O O O O Si O O Si Si Si Si Si O O O O O O Si Si O O O Si Si Si Si O O O O O O Si Si O O O O Hf O O Hf Hf O O Hf O O O O O Hf Hf O O Hf Hf O O Hf O O O O O Hf O O O Hf Hf Hf O O Hf O O O Hf O O O O O O O O Hf O Hf Hf Hf Hf O O O O O O O O Hf Hf Hf Hf O O O Nb O Cs Nb O Nb O O O O O Cs Cs O Cs Nb O O O O", "tags": "10011111001101001000000010101101100110010001010000011001001111001111100122122122222111111222112121112121222112121222112211221121211122121222111111111111111111111111", "positions_angstrom": [[5.487, 5.489, 9.9], [6.033, 1.217, 6.273], [3.886, 8.082, 8.589], [3.269, 4.462, 11.854], [9.297, 4.397, 11.578], [0.525, 9.259, 11.741], [10.231, 0.418, 9.803], [6.812, 4.559, 10.419], [4.447, 2.524, 8.0], [1.002, 2.716, 5.236], [3.283, 2.897, 12.304], [7.645, 2.235, 11.203], [8.086, 0.843, 7.959], [1.567, 7.852, 9.788], [3.244, 1.565, 8.529], [6.092, 9.52, 7.805], [1.62, 4.672, 11.667], [9.304, 9.105, 8.008], [6.905, 5.936, 6.002], [1.547, 9.244, 5.84], [5.449, 5.414, 8.252], [9.769, 4.477, 8.469], [0.288, 3.91, 7.369], [2.596, 6.413, 5.963], [6.425, 0.22, 12.321], [10.462, 9.365, 5.561], [7.88, 10.15, 10.216], [6.982, 0.121, 6.975], [3.83, 5.228, 13.126], [4.12, 4.72, 10.499], [2.14, 1.703, 5.851], [0.098, 6.728, 11.708], [3.418, 8.204, 13.554], [4.805, 9.402, 8.776], [7.857, 9.764, 5.907], [8.905, 3.354, 9.236], [2.506, 7.62, 12.318], [8.753, 5.523, 7.779], [1.642, 5.239, 5.365], [2.698, 1.628, 11.559], [5.622, 3.816, 6.1], [9.032, 7.354, 5.944], [8.516, 5.862, 6.215], [7.746, 0.66, 11.499], [4.952, 2.414, 6.449], [0.033, 0.253, 11.416], [9.152, 8.893, 6.372], [4.192, 6.049, 5.944], [2.104, 0.169, 5.299], [2.278, 7.878, 5.258], [9.487, 4.816, 5.354], [2.718, 1.915, 9.979], [1.148, 1.298, 11.925], [5.515, 5.344, 6.616], [2.284, 7.912, 8.34], [5.215, 9.639, 10.312], [2.138, 6.531, 7.518], [2.01, 1.713, 7.487], [8.923, 10.373, 8.97], [1.231, 7.874, 11.356], [0.189, 5.185, 11.144], [8.111, 3.662, 10.62], [3.814, 0.082, 8.367], [1.738, 9.137, 7.444], [0.179, 5.255, 9.547], [9.163, 0.456, 12.287], [5.682, 6.916, 10.476], [3.655, 0.405, 11.943], [5.01, 10.05, 11.832], [0.465, 4.179, 5.778], [3.65, 2.209, 5.502], [4.756, 8.888, 12.914], [7.224, 10.162, 24.665], [1.976, 3.151, 24.682], [7.205, 8.418, 20.549], [1.977, 10.156, 24.67], [4.42, 6.648, 24.731], [1.789, 8.509, 20.535], [5.849, 3.152, 23.191], [9.664, 3.155, 24.728], [7.224, 3.159, 24.658], [0.604, 10.157, 23.198], [9.666, 6.659, 24.722], [8.352, 3.414, 16.549], [0.768, 10.109, 17.005], [8.489, 10.069, 20.111], [3.714, 5.1, 19.455], [4.879, 3.401, 19.21], [7.475, 5.148, 20.632], [1.976, 6.659, 24.681], [4.42, 3.146, 24.726], [0.606, 3.158, 23.207], [2.035, 4.722, 20.558], [5.666, 1.213, 19.14], [9.989, 4.906, 22.913], [4.621, 9.771, 19.209], [2.013, 8.404, 22.718], [0.687, 10.168, 21.106], [5.966, 10.053, 21.093], [0.557, 1.234, 19.038], [7.261, 8.406, 22.713], [4.471, 5.307, 15.034], [9.987, 8.408, 22.907], [1.06, 6.612, 21.047], [2.016, 4.909, 22.725], [8.519, 8.407, 24.295], [3.268, 1.399, 24.304], [7.119, 1.28, 20.537], [0.814, 3.204, 21.087], [7.262, 4.914, 22.709], [1.86, 1.435, 20.611], [4.419, 10.149, 24.729], [6.188, 8.585, 18.894], [9.666, 10.157, 24.721], [8.516, 1.406, 24.292], [7.259, 1.407, 22.707], [4.474, 3.237, 15.085], [2.407, 7.919, 16.897], [9.988, 1.41, 22.908], [4.733, 1.4, 22.907], [3.343, 8.0, 19.406], [1.227, 5.518, 18.737], [4.738, 4.903, 22.916], [3.268, 8.398, 24.304], [6.234, 3.199, 20.994], [3.314, 6.33, 17.793], [8.516, 4.906, 24.296], [7.502, 1.858, 17.335], [5.85, 10.152, 23.196], [6.498, 4.903, 19.017], [8.617, 7.009, 20.28], [2.794, 5.231, 16.241], [2.012, 1.411, 22.719], [4.736, 8.4, 22.913], [6.549, 5.38, 15.116], [7.226, 6.658, 24.674], [3.577, 2.534, 17.862], [0.607, 6.657, 23.204], [5.855, 6.653, 23.201], [3.271, 4.9, 24.309], [7.081, 4.963, 16.944], [9.336, 4.736, 19.822], [3.269, 2.898, 20.503], [6.2, 6.677, 21.134], [9.971, 10.266, 18.742], [5.934, 3.244, 17.377], [0.824, 2.899, 16.419], [4.416, 1.88, 16.277], [3.933, 10.092, 17.403], [9.948, 6.268, 19.01], [0.191, 8.41, 19.097], [6.094, 0.961, 16.153], [3.09, 10.332, 20.412], [2.355, 9.138, 14.384], [4.074, 7.268, 14.662], [0.548, 6.515, 14.901], [7.442, 7.107, 12.364], [8.208, 2.128, 19.2], [6.576, 8.645, 15.865], [2.377, 9.679, 16.263], [5.121, 6.077, 17.073], [8.879, 6.191, 17.488], [2.95, 0.964, 15.518], [8.737, 0.127, 17.421]]}, "run_times": ["melt and quench of 2 cells with the learned potential PET-MAD, 64 runs (164 atoms): 2,175 to 7,073 s each on 4 vCPUs (AMD EPYC, Intel Xeon).", "r²SCAN relaxation, 127 runs (164 atoms): 113 to 1,420 s each on 16 vCPUs (AMD EPYC, Intel Xeon).", "HSE06 single point, 4 runs (164 atoms): 481 to 994 s each on 16 vCPUs (AMD EPYC, Intel Xeon)."]}